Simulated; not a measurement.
{"formula": "LaCu3Ni4O12", "space_group": "Im-3", "property": "optical response and colour of a metal", "method": {"name": "r²SCAN+U (U = 3 eV on Cu and 2.4 eV on Ni)", "program": "dft", "known_error": "In our tests on 21 metals, its reflectance near 633 nm missed the measured one by 4 percentage points in the median, but by 19 to 28 in copper, TiN and AuAl₂, and in an earlier test by 38 in VN."}, "notes": ["The spectrum is that of independent particles, without local fields or spin–orbit coupling. The free electrons' damping isn't calculated, but taken as 0.1 eV. The transitions between bands are smeared by 0.1 eV, and their lifetimes, which would smooth peaks and dips, are left out.", "A reflectance is a flat surface's at normal incidence, and the colour is that of its mirror reflection in daylight. They and ε are means over polarisations. The film is free-standing and has that mean ε, and the sunlight is AM1.5G. The sphere is far smaller than the wavelength, and a value for a range is a mean over photon energy. The dip is the lowest clear local minimum from 390 to 750 nm, and its place is only rough.", "These are the figures of the magnetic order that is given, and can change much with that order. The plasma energy and colour can be far off if the moments are false. r²SCAN+U misplaces the f levels of La, so the transitions from or to them are unreliable.", "The lowest plasmon is taken as the first energy at which ε₁ rises through zero with an ε₂ under 2, or under 5 if that zero is sharp.", "The remaining notes are on the crystal's structure and ground state.", "r²SCAN+U can choose the wrong magnetic order, or give one to a crystal that really has none."], "caution": "The crystal's structure or ground state is in some doubt; see the notes after the results.", "structure": {"cell": {"a": 7.254}, "sites": [["La", "2a", 0, 0, 0], ["Cu", "6b", 0, 0.5, 0.5], ["Ni", "8c", 0.25, 0.25, 0.25], ["O", "24g", 0, 0.1744, 0.3119]], "relaxed_in": "r²SCAN+U (U = 3 eV on Cu and 2.4 eV on Ni)", "starting_structure": "a calculated one from the Alexandria database"}, "values": {"unscreened_plasma_energy_of_free_electrons_eV": 2.45, "lowest_plasmon_eV": null, "interband_onset_eV": null, "reflectance_percent": {"450 nm": 27, "550 nm": 25, "633 nm": 35, "650 nm": 34}, "permittivity_at_633_nm": {"ε1": 1.7, "ε2": 7.9}, "dip_in_reflectance": {"wavelength_nm": 400, "reflectance_percent": 23}, "interband_ε2": {"0.5 eV": 24, "0.75 eV": 15, "1 eV": 14, "1.25 eV": 11, "1.5 eV": 9.0, "2 eV": 7.5, "3 eV": 5.7, "5 eV": 3.6}, "colour_CIELAB": {"L*": 60, "a*": 10, "b*": 1, "C*": 10}, "sunlight_absorbed_by_an_opaque_piece_percent": 62, "daylight_through_a_10_nm_film_percent": 57, "absorption_of_a_small_sphere_in_water_um2_per_um3": {"400 to 700 nm": 20, "700 to 1350 nm": 12}, "mean_interband_ε2_from_800_to_2500_nm": 14}, "ground_state": {"method": "r²SCAN+U", "program": "dft", "energy_above_hull_meV_per_atom": 25, "magnetic_order": "ferromagnetic"}, "notes_on_the_results": {"notes": ["The mean ε₁ first rises through zero at 1.36 eV, but with an ε₂ of 9.5 that is too damped to count as a plasmon. The mean ε has no plasmon up to 24 eV.", "Up to 8 eV, the mean ε₂ of the transitions between bands has local peaks of 9.1 at 3.6 eV and 2.6 at 6.6 eV. It is already over 1 at 0.3 eV, the lowest energy that is looked at, so no onset is given.", "Between 0.5 and 5 eV, a small sphere of it in water absorbs with its most prominent peak at 4.36 eV, where its cross-section for each volume is 78 μm² per μm³ and ε is −0.83 + 4.2i. The sphere's plasmon needs ε₁ near −3.5 and a small ε₂.", "The remaining notes are on the crystal's structure and ground state.", "The Ni ions lie on a symmetry axis and, by a rough count from the net moment, may have their d level partly filled, and no run started from a Jahn–Teller distortion that alternates from ion to ion. So r²SCAN+U could have missed a gap that needs such a distortion, or an order of the orbitals or charges.", "The crystal comes out as a metal with its U, which suits insulators: a U favours moments, and an order of charges or orbitals that would open a gap can be missed."]}, "run_times": {"this_property": ["r²SCAN+U single point with independent-particle optics (20 atoms, 8×8×8 k-mesh, 207 bands, k·p interpolation between the k-points, spin-polarised): 60 s on 16 vCPUs (AMD EPYC)."]}}